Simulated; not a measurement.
{"formula": "VCoNiPt", "space_group": "Pmmm", "property": "orbital make-up of the electronic states", "method": {"name": "r²SCAN, with Löwdin's projections of the states", "program": "our DFT code", "known_error": "In our tests on 61 crystals, our DFT code and VASP agreed within 0.05 eV on a centre and 1 point on a share nine times in ten, but another choice of orbitals often changes a share by 10 to 60% of itself, and typically moves a centre by 0.1 eV, or by 0.3 for an early metal's d and 0.7 for a metal's p."}, "notes": ["Our DFT code projects the states on free atoms' orbitals, made orthogonal by Löwdin's method, and our own script averages over energy, so counts and shares are approximate.", "A shell's centre is the mean energy of the middle 80% of its filled states, over all its element's atoms, and its marks are the means around their 10% and 90% points. Its count includes its share of the bonds, so a formally empty shell has one too.", "Energies are from the Fermi level, and states are counted down to −12 eV, or −17 for V 3d. A shell may have gaps between its marks, so its centre is a mean and needn't be a level. Weight in a distant band can pull a mark far out, and the centre too.", "Densities of states are of both spins, and are converged to about 5%, except beside narrow peaks and in dips. Those at the Fermi level are averaged over about 0.1 eV, so beside a steep edge they take in its tail.", "The rest of the states lies in shells that aren't named, such as most elements' outer s, or in no orbital, as between the atoms. Most metals' empty p shells aren't projected on, so their neighbours' counts and shares take in part of that weight.", "These states are calculated without spin–orbit coupling, which would split Pt 5d.", "The remaining notes are on the crystal's structure and ground state.", "r²SCAN puts the magnetic metals Cr, Fe and Co too low in energy beside many of their compounds, so one that has been made can seem unstable, most of all where that element is among its competing phases.", "r²SCAN can give a metal moments that are too large, or that the real one lacks, and can choose the wrong order."], "values": {"filled_shells": {"V 3d": {"electrons_per_atom": 3.9, "centre_eV": -2.62, "lower_mark_eV": -5.6, "upper_mark_eV": -0.4}, "Co 3d": {"electrons_per_atom": 7.8, "centre_eV": -2.56, "lower_mark_eV": -4.8, "upper_mark_eV": -0.9}, "Ni 3d": {"electrons_per_atom": 8.8, "centre_eV": -2.34, "lower_mark_eV": -4.5, "upper_mark_eV": -1.2}, "Pt 5d": {"electrons_per_atom": 8.9, "centre_eV": -4.64, "lower_mark_eV": -6.1, "upper_mark_eV": -1.8}}, "states_at_the_fermi_level_per_eV_per_atom": 0.72, "mean_states_per_eV_per_atom_in_ranges_from_the_fermi_level": {"−1.5 to 0 eV": 0.94, "−0.3 to 0 eV": 0.68, "0 to 0.3 eV": 0.91, "0 to 1.5 eV": 1.25}, "shares_at_the_fermi_level_percent": {"V 3d": 36, "Co 3d": 29, "Ni 3d": 19, "Pt 5d": 10, "the rest": 6}, "states_at_the_fermi_level_per_eV_per_atom_of_its_element": {"V 3d": 1.03, "Co 3d": 0.83, "Ni 3d": 0.54, "Pt 5d": 0.29}}, "structure": {"cell": {"a": 3.628, "b": 3.637, "c": 3.766}, "sites": [["V", "1a", 0, 0, 0], ["Co", "1f", 0.5, 0.5, 0], ["Ni", "1d", 0.5, 0, 0.5], ["Pt", "1g", 0, 0.5, 0.5]], "relaxed_in": "r²SCAN", "starting_structure": "a calculated one from the Alexandria database"}, "ground_state": {"method": "r²SCAN", "program": "our DFT code", "energy_above_hull_meV_per_atom": 75, "magnetic_order": "ferrimagnetic"}, "notes_on_the_results": {"notes": ["Within 1.5 eV of the Fermi level the density of states, per eV and atom and averaged over about 0.1 eV, is highest (1.82) at +0.80 eV. Within 1.5 eV of the Fermi level it is lowest (0.40) at −0.55 eV."]}, "run_times": {"this_property": ["Our DFT code, r²SCAN single point with density of states (4 atoms, 10×10×10 k-mesh, 5,508-point k-mesh for the density of states, spin-polarised): 37 s on 16 vCPUs (AMD EPYC)."]}}